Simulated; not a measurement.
{"formula": "BiCrNbO6", "space_group": "Cmm2", "property": "Bader charges", "method": {"name": "r²SCAN+U (U = 1 eV on Cr), with Bader's analysis of the density", "program": "our DFT code", "known_error": "In our tests on over 100 crystals, our DFT code's and VASP's mean charges of an element differed by 0.01 e in the median, and by about 0.3 e at most, in perchlorates, where our DFT code's match a calculation with all the electrons."}, "notes": ["Sites are numbered by element in the order of the structure's list, and are given only where an element's atoms differ by 0.05 e or more.", "A Bader charge is not an oxidation state: in a salt it's usually smaller, and in an alloy it also counts how the atoms share the space.", "Our own script averages the atoms' charges, and gives any maximum of the density on a bond between two like atoms of a non-metal or metalloid to those atoms.", "The values leave out spin–orbit coupling.", "The remaining notes are on the crystal's structure and ground state.", "In our tests on oxides, the gap in r²SCAN with a U missed measured ones by 0.5 eV on average, and was about as often too wide as too narrow.", "r²SCAN+U can choose the wrong magnetic order, or give one to a crystal that really has none."], "caution": "The crystal's structure or ground state is in some doubt; see the notes after the results.", "structure": {"cell": {"a": 6.701, "b": 6.844, "c": 9.562}, "sites": [["Bi", "2a", 0, 0, 0], ["Bi", "2b", 0, 0.5, 0.4867], ["Cr", "2a", 0, 0, 0.3298], ["Cr", "2b", 0, 0.5, 0.8172], ["Nb", "2a", 0, 0, 0.6621], ["Nb", "2b", 0, 0.5, 0.1525], ["O", "4d", 0.1841, 0, 0.4907], ["O", "4d", 0.2074, 0, 0.7953], ["O", "4d", 0.2098, 0, 0.1827], ["O", "4e", 0, 0.2958, 0.3191], ["O", "4e", 0, 0.3027, 0.6607], ["O", "4e", 0, 0.328, 0.9906]], "relaxed_in": "r²SCAN+U (U = 1 eV on Cr)", "starting_structure": "a calculated one from the Alexandria database"}, "values": {"mean_charges_e": {"Bi": 2.33, "Cr": 1.94, "Nb": 2.86, "O": -1.19}, "charges_of_unlike_sites_e": {"Bi1": 2.07, "Bi2": 2.59, "O1": -1.19, "O2": -1.16, "O3": -1.21, "O4": -1.18, "O5": -1.18, "O6": -1.22}, "mean_basin_volumes_Å3": {"Bi": 14.6, "Cr": 7.9, "Nb": 9.2, "O": 13.0}}, "ground_state": {"method": "r²SCAN+U", "program": "our DFT code", "energy_above_hull_meV_per_atom": 120, "magnetic_order": "ferrimagnetic"}, "notes_on_the_results": {"notes": ["The remaining notes are on the crystal's structure and ground state.", "The crystal's relaxation began in space group P4_2nm with 18 atoms in the primitive cell, and didn't keep that symmetry.", "Its opposed Cr moments are equal, as in an antiferromagnet, and it counts as ferrimagnetic only because no symmetry relates their sites.", "Against the structure on which the magnetic orders were first compared, the lowest one's relaxation strains the crystal by up to 1.1% and shifts atoms by up to 0.15 Å."]}, "run_times": {"this_property": ["Our DFT code, r²SCAN+U single point with Bader charges (36 atoms, 96 k-points, spin-polarised): 78 s on 16 vCPUs (AMD EPYC)."]}}